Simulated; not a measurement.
{"property": "capture of carriers at a defect's level", "host": "wurtzite GaN", "formula": "GaN", "space_group": "P6_3mc", "defect": "an interstitial W", "symbol": "W_i", "level": "(+5/+4)", "series": ["Capture at the levels of W_i in wurtzite GaN", "Capture at the (+5/+4) level of W_i in wurtzite GaN, alone and with a neighbouring defect", "Capture at the (+5/+4) level of interstitials in wurtzite GaN", "Capture at the (+5/+4) level of interstitial W, in several hosts"], "method": "Every value is calculated by DFT, and not measured, in our plane-wave PAW DFT code. Each is under its method's name: the screened hybrid HSE06; DD-r²SCAN, which is r²SCAN with a share of 1/ε∞ = 0.184 of unscreened exact exchange; the middle-range hybrid HISS; or plain r²SCAN, whose gap is too narrow. The cell has 156 sites, on r²SCAN's lattice, with one mean-value k-point and smooth cutoffs centred on 480 eV (HSE06 and HISS) and 510 eV (DD-r²SCAN and r²SCAN). Each charge's start came from a search of many sites, shapes and spins in r²SCAN and HSE06. HSE06 relaxed those starts. To find two states that a downhill path joins, one charge's structure is then given the other charge and relaxed. Each method relaxed both states at those spins, and followed each along the line through the minima, with closed shells kept unpolarised. Lower electronic states were searched for at both minima's structures, and not at the other points. The points take a looser SCF tolerance than the default, which moved a test's energy by under 0.2 meV. Where the carrier leaves its orbital on the defect, the difference of the two curves is extended as a straight line. Levels have Kumagai and Oba's correction (Phys. Rev. B 89, 195205), and count from that method's own band edges. The ions beyond the cell are added, as a second vibration that a point charge displaces, to the relaxation energies, Huang–Rhys factors, light, barriers and cross-sections. Cross-sections follow Alkauskas, Yan and Van de Walle (Phys. Rev. B 90, 075202), on each method's anharmonic curves. All take HSE06's electron–phonon coupling with the bands within 26 meV of the edge, uncorrected for the cell's charge, and a point charge's Sommerfeld factor at HSE06's harmonic mean mass. That analysis is by our own code. There is no spin–orbit coupling, dispersion term, vibrational entropy or narrowing of the gap by vibrations.", "lab_check": {"result": "This kind missed most of the marks that were set before it was compared with measurements. Only its levels passed. The figures are HSE06's, mostly for Si, Ge and GaN, and no gate oxide or silicon nitride was checked.", "levels": "Passed in HSE06 and DD-r²SCAN, and missed in the other two. 55 of 57 were found, and missed by 0.13 eV on average (10% of the gap), and by up to 0.67. DD-r²SCAN's missed by 0.13, HISS's by 0.18 and r²SCAN's by 0.28. Differences within a host missed by 0.14 eV, which is 90% of their mean size, though those over 0.2 eV had the right sign in 93% of pairs. The only three in oxides (Ga₂O₃ and ZnO) were all about 0.4 eV too shallow (34 to 71% of their depth). HSE06's gaps of GaN and AlN are 8% too narrow, and the other hybrids' 5 to 16% too wide. Oxides' gaps may be further off.", "relaxation_energies": "Missed. 20 were too large by 0.17 eV on average (53% of the measured mean), as an offset and not a factor, and the other hybrids' were larger still. In GaN about 0.07 eV of that comes from how the measured ones are defined. Changes within a host were good to 28%, and those over 0.1 eV had the right sign in 96% of pairs. Ten phonon energies were 37% too low, largely as they leave out the ions beyond the cell.", "light": "Missed. All 16 energies were too low, by 0.45 eV on average (17%; DD-r²SCAN's missed by 12% and HISS's by 11%) and by up to 1.3 in ZnO, though changes over 0.2 eV within a host all had the right sign. Ten widths in GaN were within 11% on average, but their order was unreliable.", "cross_sections": "Missed badly. 30 of 44 got a value. The 16 that release under three times their relaxation energy were off by a median factor of 10, and by up to 10⁵. The other 14 were off by a median factor of about 6,000, and by up to 10¹⁰ or more, nearly all too low, as were all 7 at attractive centres.", "barriers": "Missed. The cross-sections' own had a value for only 11, which missed by 0.02 eV on average, or as much as their size. Of the 16 classical barriers on the curves, 8 were under 0.1 eV, and the rest were 0.12 to 2.3 eV. So a high barrier or a small cross-section here doesn't show that the real capture is slow."}, "known_error": "A random sample, of 69 levels of 25 defects, was repeated in HSE06 in a cell about twice as large, at one k-point. In gaps over 2 eV the levels moved by 0.3% of the gap on average, the relaxation energies by 1.5% of their mean and the barriers by 5% of theirs. In narrower gaps those were 1.3%, 7% and 27%, the last mostly in a few cases. Cross-sections typically moved under twofold, but at worst by over 10⁵ (in Ge). By the later, fuller set of those repeats, about one in nine distances between the minima, and one in seven Huang–Rhys factors, moved by 10% or more. Searching 26 crossings in all coordinates changed their barriers by about 20% of their mean, and lowered 5 by over 0.1 eV. In a small cell, VASP's HSE06 repeated 172 sums of the two relaxation energies to 0.3% of their mean in the wider gaps, and to 0.5% in the narrower. In one more it ended in another electronic state, and was 55% higher. A barrier that rests on an extended curve is rough. Searching 47 defects again, with three times the random moves, found a state that was over 0.1 eV lower at 5 of their 154 stable charges (3%), all in oxides.", "definitions": "Q is the mass-weighted distance along the straight line from the higher charge's minimum (x = 0) to the lower's (x = 1). A charge's relaxation energy is its energy at the other's structure above its own minimum. Its phonon energy is from the cell's curvature along Q about that minimum, and its Huang–Rhys factor counts the phonons in its relaxation. A barrier on the curves is the least classical energy at which the two states meet, with the carrier at its band's edge. Tunnelling or a crossing off the line can make a real activation energy far lower, and a repulsive centre's field adds to it. Marcus's is (released − λ)²/4λ, for the mean relaxation energy λ, where the two are within twofold. A capture is inverted if it releases more than the final charge's relaxation energy. Light's energies are vertical ones, between the level and that band's edge. They're given where they lie in the gap and both charges keep the carrier on the defect, and don't show that it glows. A width is at half height, for a Gaussian. It takes one vibration along the line for all those in the cell, and so is narrower than they would give wherever soft and stiff ones both take part. A cross-section is for direct capture by many phonons alone, into one final structure, and is the coefficient over √(3kT/m), with the density-of-states mass. It leaves out capture through excited or hydrogen-like states, other vibrations, Auger capture and light, so a real one can be far larger. The carrier is taken to be in its band, though many oxides trap holes by themselves. A host's atom between the sites, with an empty site beside it, has sometimes just swung aside by about 1 Å, with its bonds whole. A small v is a vacancy.", "notes_with_values_in_HSE06_unless_they_name_another_method": ["Some of these results are doubtful; see the notes after them."], "band_gap_eV": {"HSE06": 3.21, "DD-r²SCAN": 3.69, "HISS": 4.06, "r²SCAN": 2.36}, "level_above_valence_band_eV": {"HSE06": 0.34, "DD-r²SCAN": 0.57, "HISS": 0.69, "r²SCAN": -0.13}, "distance_between_the_minima_u½Å": {"HSE06": 1.77, "DD-r²SCAN": 1.79, "HISS": 1.8, "r²SCAN": 1.81}, "longest_move_of_an_atom_Å": {"HSE06": 0.11, "DD-r²SCAN": 0.11, "HISS": 0.11, "r²SCAN": 0.11}, "part_of_each_relaxation_energy_from_ions_beyond_the_cell_eV": 0.14, "states": [{"charge": 5, "net_spin_μB": 1, "structure_in_HSE06": "One W lies between the sites, with 5 N at 1.77 to 2.16 Å and 5 Ga at 2.56 to 2.67 Å. One Ga lies between the sites, with 4 N at 1.83 to 2.05 Å, 1 W at 2.56 Å and 3 Ga at 2.56 to 2.68 Å. A 4-fold site of Ga is empty, 1.70 Å from the W and 1.04 Å from the Ga. Those two atoms are 2.56 Å apart.", "relaxation_energy_eV": {"HSE06": 0.67, "DD-r²SCAN": 0.69, "HISS": 0.73, "r²SCAN": 0.63}, "phonon_energy_meV": {"HSE06": 38, "DD-r²SCAN": 38, "HISS": 39, "r²SCAN": 36}, "Huang_Rhys_factor": {"HSE06": 16.0, "DD-r²SCAN": 16.0, "HISS": 17.0, "r²SCAN": 15.0}}, {"charge": 4, "net_spin_μB": 0, "structure_in_HSE06": "One W lies between the sites, with 5 N at 1.77 to 2.23 Å and 5 Ga at 2.43 to 2.64 Å. Of the host's other atoms, these have drawn together: Ga–Ga from 3.18 to 2.59 Å and N–Ga from 3.23 to 2.12 Å. Of the host's other atoms, these have drawn apart: N–Ga from 1.95 to 3.07 Å.", "relaxation_energy_eV": {"HSE06": 0.67, "DD-r²SCAN": 0.69, "HISS": 0.73, "r²SCAN": 0.64}, "phonon_energy_meV": {"HSE06": 38, "DD-r²SCAN": 39, "HISS": 40, "r²SCAN": 37}, "Huang_Rhys_factor": {"HSE06": 15.0, "DD-r²SCAN": 16.0, "HISS": 16.0, "r²SCAN": 15.0}}], "electron_capture": {"reaction": "W_i(+5) + e⁻ → W_i(+4)", "centre": "attractive", "energy_released_eV": {"HSE06": 2.87, "DD-r²SCAN": 3.12, "HISS": 3.37, "r²SCAN": 2.5}, "barrier_rests_on_an_extended_curve_in": "HSE06 and DD-r²SCAN", "barrier_on_the_curves_eV": {"DD-r²SCAN": "over 2.5", "HISS": "over 2.5"}, "Marcus's_barrier_eV": {"HSE06": 1.82, "DD-r²SCAN": 2.13, "HISS": 2.39, "r²SCAN": 1.36}, "emitted_light_eV": {"HSE06": 2.2, "DD-r²SCAN": 2.42, "HISS": 2.64, "r²SCAN": 1.86}, "its_width_at_0_K_eV": {"HSE06": 0.42, "DD-r²SCAN": 0.43, "HISS": 0.44, "r²SCAN": 0.41}, "doubts_on_the_cross_section": "In HSE06 the capture releases over three times its relaxation energy, where one vibration gives far too little, and other routes usually take over. An attractive centre often captures much faster through its hydrogen-like states.", "direct_multiphonon_cross_section_at_300_K_cm²": {"HSE06": "under 1e-24", "DD-r²SCAN": "under 1e-24", "HISS": "under 1e-24", "r²SCAN": 2e-24}, "in_HSE06": {"coupling_eV_per_u½Å": 0.044, "coupling_taken_at": "W_i(+4)", "Sommerfeld_factor_at_300_K": 37.0}}, "hole_capture": {"reaction": "W_i(+4) + h⁺ → W_i(+5)", "centre": "repulsive", "energy_released_eV": {"HSE06": 0.34, "DD-r²SCAN": 0.57, "HISS": 0.69, "r²SCAN": -0.13}, "barrier_on_the_curves_eV": {"HSE06": 0.04, "DD-r²SCAN": 0.0, "HISS": 0.0}, "Marcus's_barrier_eV": {"HSE06": 0.04, "DD-r²SCAN": 0.0, "HISS": 0.0, "r²SCAN": 0.23}, "absorbed_light_that_frees_the_carrier_eV": {"HSE06": 1.01, "DD-r²SCAN": 1.27, "HISS": 1.42, "r²SCAN": 0.51}, "doubts_on_the_cross_section": "The coupling along the line is very weak, as it is where symmetry forbids it, so other vibrations, or a band just past the edge, may carry the capture. A point charge overstates the repulsion of so heavy or weakly screened a carrier.", "direct_multiphonon_cross_section_at_300_K_cm²": {"HSE06": "under 1e-24", "DD-r²SCAN": "under 1e-24", "HISS": "under 1e-24", "r²SCAN": "under 1e-24"}, "in_HSE06": {"coupling_eV_per_u½Å": 0.0015, "coupling_taken_at": "W_i(+5)", "Sommerfeld_factor_at_300_K": 4.2e-08}}, "agreement_between_methods": {"the_level_lies": {"in the gap's lower half": "HSE06, DD-r²SCAN and HISS", "outside the gap": "r²SCAN"}, "the_lower_barrier_on_the_curves_is": {"the hole's": "HSE06, DD-r²SCAN, HISS and r²SCAN"}, "the_electron's_capture_is": {"inverted": "HSE06, DD-r²SCAN, HISS and r²SCAN"}, "the_hole's_capture_is": {"not inverted": "HSE06, DD-r²SCAN, HISS and r²SCAN"}, "range_of_λ_among_the_hybrids_as_percent_of_its_mean": 9}, "atoms_in_HSE06": {"orbital_that_takes_the_carrier": "By Löwdin's projections at x = 0.5 and one k-point, which can make like atoms differ, it has 67% on W1 (mostly d), and 1% on the half of the atoms that is furthest from the defect.", "bonds_and_near_distances_that_change_most_Å_from_+5_to_+4": ["W1–Ga1 2.559 → 2.434", "Ga2–N4 2.221 → 2.103", "Ga3–N3 2.219 → 2.103", "N6–W1 2.112 → 2.197", "N7–W1 2.113 → 2.197", "N6–Ga4 2.228 → 2.152"], "columns": "atom | place at x = 0, in Å from the defect's middle | move to x = 1, in Å | moments at x = 0 and 1, in μB | Bader charges likewise", "nearest_atoms": ["W1 | 0.86 -0.50 0.99 | -0.05 0.03 -0.02 | 0.69 0.00 | 2.16 1.80", "Ga1 | -0.52 0.30 -1.01 | 0.01 -0.01 0.08 | 0.03 0.00 | 1.63 1.57", "N1 | -0.34 0.20 2.09 | 0.00 0.00 0.06 | -0.03 0.00 | -1.37 -1.41", "N2 | -2.09 1.20 -0.76 | 0.00 0.00 0.00 | 0.00 0.00 | -1.66 -1.66", "N3 | 1.25 1.00 -0.52 | 0.06 0.06 -0.06 | 0.04 0.00 | -1.66 -1.66", "N4 | -0.24 -1.59 -0.52 | -0.02 -0.09 -0.06 | 0.04 0.00 | -1.66 -1.66", "N5 | -0.36 0.21 -3.05 | 0.00 0.00 0.01 | 0.01 0.00 | -1.71 -1.72", "N6 | 2.68 0.14 1.86 | 0.04 0.01 0.01 | 0.04 0.00 | -1.64 -1.65", "N7 | 1.21 -2.39 1.86 | 0.01 -0.04 0.01 | 0.04 0.00 | -1.65 -1.65", "Ga2 | -0.32 -1.74 -2.73 | 0.00 0.00 0.06 | 0.00 0.00 | 1.68 1.68", "Ga3 | 1.35 1.15 -2.73 | 0.00 0.01 0.05 | 0.00 0.00 | 1.67 1.68", "Ga4 | 4.50 1.17 2.62 | -0.03 -0.01 -0.02 | 0.00 0.00 | 1.68 1.68"]}, "curves_in_HSE06": {"columns": "x | Q in u½Å | the cell's energy in eV above its own minimum, of W_i(+5) | of W_i(+4). Brackets mark a point that the curve leaves out, as one charge's electrons are changing their state there or before it, and a dash one that wasn't obtained.", "points": ["-2.17 | -3.85 | 2.606 | (4.914)", "-1.61 | -2.85 | 1.405 | 3.387", "-1.06 | -1.88 | 0.604 | 2.146", "-0.52 | -0.91 | 0.142 | 1.183", "0.00 | 0.00 | 0.000 | 0.526", "0.25 | 0.44 | 0.033 | 0.299", "0.50 | 0.89 | 0.131 | 0.134", "0.75 | 1.33 | 0.295 | 0.034", "1.00 | 1.77 | 0.523 | 0.000", "1.51 | 2.67 | 1.189 | 0.146", "2.03 | 3.59 | 2.145 | 0.610", "2.54 | 4.50 | (3.078) | 1.412", "3.06 | 5.43 | – | 2.614"]}, "host_crystal": {"primitive_cell_Å": ["3.1839 0.0000 0.0000", "-1.5920 2.7574 0.0000", "0.0000 0.0000 5.1846"], "supercell_matrix": [[3, -1, 1], [-2, -3, 2], [1, -2, -2]], "nearest_image_Å": 12.6, "means_over_directions_in_r²SCAN": {"optical_permittivity": 5.43, "static_permittivity": 9.95, "mean_longitudinal_optical_phonon_meV": 91}, "masses_of_one_band_and_valley_in_HSE06": {"electron": {"density_of_states": 0.2, "harmonic_mean": 0.2}, "hole": {"density_of_states": 1.4, "harmonic_mean": 0.51}}}, "notes_on_the_results": {"notes_with_values_in_HSE06_unless_they_name_another_method": ["In HSE06, DD-r²SCAN, HISS and r²SCAN the charge correction of W_i(+5) is large or fits poorly, so the level is less sure.", "In r²SCAN the level lies outside the gap, so one of the two charges would give up its carrier to a band."]}, "run_times": ["HSE06 relaxation and search for lower electronic states in our DFT code, 3 runs (157 atoms): 23 to 29 s each on one H100.", "HSE06 in our DFT code: both charges' relaxations, the points of both curves, and the searches for lower electronic states (157 atoms): 179 s on one H100.", "HSE06 relaxation of the perfect supercell, and band edges in the primitive cell, in our DFT code (156 atoms): 19 s on one H200.", "HSE06 electron–phonon couplings with the band edges in our DFT code (157 atoms): 127 s on one H100.", "DD-r²SCAN in our DFT code: both charges' relaxations, the points of both curves, and the searches for lower electronic states (157 atoms): 229 s on one H100.", "DD-r²SCAN relaxation of the perfect supercell, and band edges in the primitive cell, in our DFT code (156 atoms): 17 s on one H200.", "HISS in our DFT code: both charges' relaxations, the points of both curves, and the searches for lower electronic states (157 atoms): 389 s on one H100.", "HISS relaxation of the perfect supercell, and band edges in the primitive cell, in our DFT code (156 atoms): 28 s on one H200.", "r²SCAN in our DFT code: both charges' relaxations, the points of both curves, and the searches for lower electronic states (157 atoms): 783 s on 32 vCPUs (AMD EPYC 9755).", "r²SCAN relaxation of the perfect supercell, and band edges in the primitive cell, in our DFT code (156 atoms): 12 s on one H200."]}